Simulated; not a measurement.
{"formula": "LaB6", "space_group": "Pm-3m", "property": "the elastic constants, and the bulk, shear and Young's moduli", "method": {"name": "small strains, starting from the crystal as relaxed in r²SCAN+D4", "program": "our DFT code", "run_in": "r²SCAN+D4", "as_run": ["Our DFT code strained the relaxed crystal, in r²SCAN+D4."], "in_general": "The cell is strained slightly along each independent direction, its atoms are relaxed, and the elastic constants are read from the stresses, in the ground state's own method and magnetic order. The moduli are Hill's means for a dense polycrystal at 0 K. They say how a perfect crystal gives at first, and nothing of when it yields or breaks. Our DFT code, VASP or ABINIT gives the forces and stresses, and our own scripts fit the constants to them. Outside our DFT code they also relax the atoms, and they correct VASP's stress for its cutoff."}, "notes": ["Our DFT code strained the relaxed crystal, in r²SCAN+D4."], "structure": {"cell": {"a": 4.14}, "sites": [["La", "1a", 0, 0, 0], ["B", "6f", 0.1999, 0.5, 0.5]], "relaxed_in": "r²SCAN+D4", "starting_structure": "a measured one from the Crystallography Open Database"}, "values": {"bulk_modulus_in_GPa": 183, "shear_modulus_in_GPa": 143, "Young's_modulus_in_GPa": 340}, "notes_on_the_results": {"notes": ["Elastic constants in GPa (atoms relaxed under strains of about 2%): C₁₁ = 502, C₁₂ = 24.2, C₄₄ = 100.", "A polycrystal, by Hill's mean: bulk modulus 183 GPa, shear modulus 143 GPa, Young's modulus 340 GPa, Poisson's ratio 0.19.", "A scan of these strained cells with the program dftd4 found no sharp step in D4."]}, "run_times": {"this_calculation": ["Our DFT code, r²SCAN+D4 relaxation in a fixed cell for the elastic constants, 3 runs (7 atoms, 16×16×16 k-mesh): from 11 s (3 steps) to 27 s (5 steps) on 16 vCPUs, summing to 59 s.", "dftd4, D4 dispersion coefficients under strain (7 atoms): 1 s on 4 vCPUs (Intel Xeon).", "Together these used 16 vCPU-minutes."]}}